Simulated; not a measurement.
{"material": "amorphous Si₄O₅N₂", "defect": "Cu in place of Si", "method": "These results are calculated by density functional theory, in the hybrid HSE06 unless a key names another functional. The film is modelled by 6 periodic cells, with no surface, which were chosen from 32 for a low energy, a wide gap and few dangling bonds. First learned NEP potentials quenched them from the melt at about 4 K/ps and a chosen density, with springs against gas molecules, and the learned PET-MAD-S 1.6 annealed those. r²SCAN then aged each by keeping whichever of over 100 local disturbances lowered it, and r²SCAN+rVV10 relaxed it to zero stress. Plain r²SCAN then relaxed its atoms once more. Each site is a random Si atom of a cell. The film only relaxes about the defect, and isn't melted or annealed with it, so an impurity that was there during growth may be bonded otherwise. Our plane-wave PAW DFT code relaxed each charge at fixed volume and spin, first in r²SCAN (500 eV) from distorted starts and from the neighbouring charges' structures, and then in HSE06 (450 eV) from the best of those, at the k-point (¼, ¼, ¼), with Γ too for the band edges. Spin–orbit coupling and zero-point motion are left out. Charged cells have Kumagai and Oba's correction, and vertical levels that of Gake et al., both in our own code, with the film's dielectric constants from perturbation theory in r²SCAN, at Γ in one to three of its cells.", "known_error": "In our tests, mostly on vacancies, H and main-group guests in oxides and nitrides, a site's thermodynamic level in HSE06 moved by 0.05 eV in VASP at the same structures (root mean square), by 0.2 in a cell four times as large, and by 0.2 with 60% more starts, which moved a mean of six sites by 0.1. Most hardly moved, and a few by 1 eV or more. Those starts moved HSE06's vertical levels by 0.4 eV, and formation energies in both HSE06 and r²SCAN by 0.2, apart from two sites in Si₃N₄. Where we compared them, HSE06's gaps of such cells lay from about 1.5 eV under measured ones (SiO₂ and AlN) to about 1 over (Nb₂O₅), so whether a level near an edge is in a real film's gap isn't settled.", "check_against_measurements": "We found no measured level of an identified defect in an amorphous nitride. In HSE06, eleven vertical levels in amorphous oxides were 0.9 eV from measured absorption, photoemission and detrapping energies (root mean square), which misses our bar of 0.6, though an absorption also has the attraction that these leave out. The error in a change was 1.2 eV, against 2.1 for predicting none. HSE06's thermodynamic levels in two silicate glasses failed against redox potentials in melts: under 80% of pairs were in order, and changes were worse than predicting none. A melt compensates each charge and these cells don't, and the errors follow the defect's charge, by about 1 eV for each unit.", "warnings": ["Some of these results are doubtful; see the notes after them."], "definitions": "A level is the Fermi level at which two relaxed charges are equal in energy, whatever barrier lies between them. A vertical level keeps the atoms of its first charge, and has no attraction between electron and hole. Each method's edges are its own highest filled and lowest empty levels of the same cell with nothing added. They can be tail states, and they and the film's own traps can lie on the miscoordinated atoms that a fast quench leaves. U is the level at which a charge gains an electron less that at which it loses one. It is given only at sites where every carrier is on or beside the defect, and the spin on the Cu changes in both steps with no bond between anions made or broken, so its mean needn't be the difference of the mean levels. A carrier counts as spread if under about half of it lies in a sphere of 15 atoms' volume. So small a cell can't hold a shallow, hydrogen-like state. A state with no unpaired electron is spin-restricted. Each method has its own state of each charge, which is the lowest that it found, except that one with a spread carrier has to be 0.7 eV lower to count, and one with a carrier trapped elsewhere 0.5 eV. Charges that weren't tried can be lower, as the film itself can trap further carriers. A bond is any contact within 0.45 Å of the covalent radii's sum that no third atom bridges at over 80°. Formation energies have the Fermi level at the method's own valence edge, and exchange atoms with fcc Cu and Si. They leave out what the glass itself gained, where undoing the defect shows a gain. If the Cu held all the change, its formal valence would be the charge plus 4. An atom's spin or share is that in its Voronoi cell.", "charges_tried": ["0", "−1", "−2"], "charges_left_out_as_too_large_for_the_cell": ["−3"], "site": "3 of 6", "place_angstrom": [4.12, 3.39, 0.61], "bonds_of_the_Si_that_was_there_in_r2scan": "O at 1.61, O at 1.62, O at 1.63, N at 1.75 Å", "the_host_cells_atoms_by_number_of_bonds_in_r2scan": {"N": {"2": 1, "3": 19}, "O": {"2": 49, "3": 1}, "Si": {"4": 40}}, "structure_before_relaxing_made_from_the_r2scan_host": {"lattice_angstrom": [[11.6, 0.267, -0.137], [0.267, 11.379, 0.111], [-0.137, 0.111, 11.269]], "positions_angstrom": {"N1": [10.66, 8.31, 9.76], "N2": [6.32, 10.65, 8.86], "N3": [9.03, 11.58, 1.66], "N4": [0.38, 2.73, 5.43], "N5": [5.75, 4.04, 0.46], "N6": [9.39, 2.13, 3.01], "N7": [0.46, 5.58, 5.05], "N8": [8.71, 9.1, 3.46], "N9": [8.63, 5.84, 7.69], "N10": [0.14, 0.65, 1.58], "N11": [6.67, 2.21, 2.33], "N12": [10.75, 4.31, 6.97], "N13": [6.75, 9.85, 6.01], "N14": [4.08, 11.04, 10.7], "N15": [3.14, 1.03, 8.37], "N16": [11.04, 7.17, 7.24], "N17": [11.23, 8.55, 4.75], "N18": [7.51, 11.49, 4.0], "N19": [1.23, 5.93, 2.29], "N20": [3.11, 2.29, 5.88], "O21": [8.53, 3.52, 9.01], "O22": [10.58, 6.41, 0.52], "O23": [11.06, 1.41, 7.45], "O24": [10.73, 4.4, 2.2], "O25": [3.9, 9.74, 8.29], "O26": [10.17, 6.84, 2.97], "O27": [8.75, 8.47, 7.62], "O28": [2.94, 11.08, 1.73], "O29": [3.9, 3.63, 8.17], "O30": [2.16, 3.85, 3.79], "O31": [10.66, 10.77, 3.22], "O32": [3.96, 5.94, 7.03], "O33": [4.07, 2.56, 1.99], "O34": [8.33, 3.08, 0.31], "O35": [1.47, 10.13, 3.6], "O36": [3.3, 7.2, 0.8], "O37": [1.34, 1.04, 10.48], "O38": [1.55, 10.59, 7.69], "O39": [4.62, 1.1, 4.02], "O40": [4.81, 9.13, 1.45], "O41": [5.85, 6.69, 0.59], "O42": [3.05, 4.59, 0.67], "O43": [1.83, 1.27, 3.64], "O44": [1.87, 7.54, 6.35], "O45": [5.56, 0.97, 6.52], "O46": [10.76, 10.06, 7.71], "O47": [6.25, 8.66, 4.02], "O48": [3.63, 11.07, 6.06], "O49": [3.56, 2.44, 10.71], "O50": [9.65, 4.41, 4.5], "O51": [1.16, 6.38, 10.83], "O52": [8.02, 4.45, 2.36], "O53": [11.61, 11.2, 5.51], "O54": [8.81, 10.16, 10.03], "O55": [7.75, 1.23, 9.98], "O56": [11.31, 10.87, 10.62], "O57": [6.25, 4.62, 7.84], "O58": [5.22, 0.18, 1.65], "O59": [1.4, 2.96, 7.97], "O60": [4.95, 8.57, 10.26], "O61": [7.26, 5.57, 10.06], "O62": [10.77, 5.58, 9.39], "O63": [6.6, 7.23, 6.44], "O64": [3.04, 6.22, 4.48], "O65": [4.67, 5.67, 9.63], "O66": [4.3, 8.2, 5.75], "O67": [10.1, 9.19, 1.02], "O68": [8.22, 11.56, 7.68], "O69": [10.29, 2.01, 10.48], "O70": [8.93, 7.15, 5.3], "Si71": [2.94, 1.07, 10.08], "Si72": [5.16, 1.51, 2.57], "Si73": [10.22, 0.91, 2.2], "Si74": [3.32, 6.95, 5.93], "Si75": [3.11, 10.95, 7.59], "Si76": [11.1, 5.98, 1.97], "Si77": [7.33, 9.91, 4.32], "Si78": [1.48, 0.11, 2.59], "Si79": [4.7, 5.01, 8.13], "Si80": [7.89, 1.13, 2.8], "Si81": [7.65, 4.85, 8.64], "Si82": [8.73, 2.47, 10.25], "Si83": [4.25, 1.02, 5.56], "Si84": [11.66, 11.25, 7.12], "Si85": [5.82, 5.58, 10.8], "Si86": [10.34, 5.67, 7.84], "Si87": [4.74, 7.85, 0.46], "Si88": [5.88, 8.44, 5.6], "Si89": [10.32, 8.54, 8.07], "Si90": [9.41, 10.02, 2.23], "Si91": [8.19, 7.19, 6.76], "Si92": [10.2, 9.68, 10.7], "Si93": [9.71, 7.88, 4.1], "Si94": [9.41, 3.85, 3.0], "Si95": [1.88, 2.52, 4.67], "Si96": [2.24, 5.98, 0.85], "Si97": [0.07, 2.6, 7.14], "Si98": [2.92, 2.53, 7.57], "Si99": [11.06, 4.46, 5.28], "Si100": [11.49, 0.99, 10.96], "Si101": [11.18, 6.78, 10.39], "Si102": [7.14, 3.5, 1.34], "Si103": [1.76, 5.41, 3.88], "Si104": [6.72, 11.09, 7.17], "Si105": [0.36, 7.08, 5.94], "Si106": [4.88, 10.02, 9.55], "Si107": [7.88, 11.23, 9.26], "Si108": [11.73, 10.12, 4.33], "Si109": [4.36, 10.63, 1.11], "Cu110": [4.12, 3.39, 0.61]}}, "gap_in_hse06_ev": 5.06, "gap_in_r2scan_ev": 4.09, "levels": [{"charges": "0/−1", "above_valence_edge_in_hse06_ev": 0.91, "below_conduction_edge_in_hse06_ev": 4.15, "above_valence_edge_in_r2scan_ev": 0.32, "notes_on_hse06": ["Here a carrier lies mainly on the film's atoms beyond the defect's first neighbours at charge 0, in a trap that the film has anyway or that the defect made."]}, {"charges": "−1/−2", "above_valence_edge_in_hse06_ev": 1.89, "below_conduction_edge_in_hse06_ev": 3.17, "above_valence_edge_in_r2scan_ev": 1.77}], "vertical_levels": [{"from_charge": "−1", "to_charge": "−2", "above_valence_edge_in_hse06_ev": 2.91, "below_conduction_edge_in_hse06_ev": 2.15}, {"from_charge": "−2", "to_charge": "−1", "above_valence_edge_in_hse06_ev": 0.95, "below_conduction_edge_in_hse06_ev": 4.12}], "states_in_hse06": [{"charge": "0", "unpaired_electrons": 1, "carriers": "some trapped elsewhere in the film", "lowest_of_the_charges_tried_at_fermi_levels": "below 0.91 eV", "formation_energy_in_r2scan_ev": 9.1, "bonds_of_the_added_Cu": "O at 1.79, O at 1.81, O at 1.83, N at 1.96 Å", "atoms_with_most_spin": [{"atom": "Cu110", "spin": 1.08}, {"atom": "N18", "spin": -0.81, "from_the_added_atom_angstrom": 5.8, "bonds": "Si at 1.68, Si at 1.69 Å"}, {"atom": "N5", "spin": 0.28, "from_the_added_atom_angstrom": 2.0, "bonds": "Si at 1.68, Si at 1.69, Cu at 1.96 Å"}, {"atom": "O33", "spin": 0.24, "from_the_added_atom_angstrom": 1.8, "bonds": "Si at 1.58, Cu at 1.83 Å"}], "other_minima": [{"uncorrected_energy_over_this_in_hse06_ev": 0.0, "unpaired_electrons": 3}], "unpaired_electrons_tried_in_either_method": [1, 3], "starts": {"HSE06": 6, "r²SCAN": 18}, "largest_force_ev_per_angstrom": 0.022, "relaxed_positions_of_atoms_that_moved_over_0.15_angstrom": {"N15": [3.07, 0.93, 8.25], "N18": [7.62, 11.41, 3.93], "N19": [1.18, 6.09, 2.35], "O29": [4.04, 3.52, 8.08], "O33": [3.97, 2.65, 2.15], "O36": [3.2, 7.59, 0.88], "O37": [1.23, 0.84, 10.32], "O38": [1.56, 10.5, 7.38], "O39": [4.8, 0.97, 3.96], "O40": [5.02, 9.26, 1.39], "O42": [3.14, 5.01, 0.8], "O48": [3.73, 11.03, 5.95], "O49": [3.37, 2.31, 10.6], "O51": [1.13, 6.64, 10.91], "O53": [11.39, 11.21, 5.46], "O56": [11.16, 10.8, 10.7], "O58": [5.21, 0.35, 1.48], "O67": [9.93, 9.11, 1.0], "Si71": [2.84, 0.96, 9.98], "Si75": [3.11, 10.88, 7.45], "Si96": [2.24, 6.27, 0.93], "Cu110": [4.02, 3.47, 0.51]}}, {"charge": "−1", "unpaired_electrons": 2, "carriers": "on or beside the defect", "lowest_of_the_charges_tried_at_fermi_levels": "above 0.91 eV and below 1.89 eV", "formation_energy_in_r2scan_ev": 9.41, "correction_included_in_hse06_ev": 0.31, "bonds_of_the_added_Cu": "O at 1.80, O at 1.82, O at 1.83, N at 1.95 Å", "atoms_with_most_spin": [{"atom": "Cu110", "spin": 1.07}, {"atom": "N5", "spin": 0.27, "from_the_added_atom_angstrom": 2.0, "bonds": "Si at 1.68, Si at 1.68, Cu at 1.95 Å"}, {"atom": "O33", "spin": 0.27, "from_the_added_atom_angstrom": 1.8, "bonds": "Si at 1.59, Cu at 1.83 Å"}, {"atom": "O49", "spin": 0.15, "from_the_added_atom_angstrom": 1.8, "bonds": "Si at 1.57, Cu at 1.82 Å"}], "unpaired_electrons_tried_in_either_method": [0, 2], "starts": {"HSE06": 1, "r²SCAN": 14}, "largest_force_ev_per_angstrom": 0.015, "relaxed_positions_of_atoms_that_moved_over_0.15_angstrom": {"N5": [5.91, 4.07, 0.43], "N15": [3.07, 0.93, 8.25], "N19": [1.19, 6.07, 2.34], "O29": [4.03, 3.52, 8.08], "O33": [4.01, 2.68, 2.13], "O36": [3.21, 7.57, 0.88], "O37": [1.22, 0.83, 10.32], "O38": [1.55, 10.48, 7.43], "O40": [5.0, 9.25, 1.38], "O42": [3.12, 4.98, 0.74], "O49": [3.37, 2.3, 10.59], "O51": [1.12, 6.66, 10.91], "O53": [11.42, 11.21, 5.47], "O56": [11.16, 10.79, 10.68], "O58": [5.2, 0.36, 1.46], "O67": [9.9, 9.12, 1.01], "Si71": [2.83, 0.96, 9.97], "Si75": [3.1, 10.87, 7.45], "Si92": [10.03, 9.64, 10.72], "Si96": [2.24, 6.26, 0.91], "Cu110": [4.06, 3.47, 0.48]}}, {"charge": "−2", "unpaired_electrons": 1, "carriers": "on or beside the defect", "lowest_of_the_charges_tried_at_fermi_levels": "above 1.89 eV", "formation_energy_in_r2scan_ev": 11.19, "correction_included_in_hse06_ev": 1.32, "bonds_of_the_added_Cu": "O at 1.86, O at 1.91, O at 1.91, N at 2.00 Å", "atoms_with_most_spin": [{"atom": "Cu110", "spin": 0.8}], "unpaired_electrons_tried_in_either_method": [1], "starts": {"HSE06": 1, "r²SCAN": 13}, "largest_force_ev_per_angstrom": 0.037, "relaxed_positions_of_atoms_that_moved_over_0.15_angstrom": {"N1": [10.37, 8.29, 9.76], "N5": [5.92, 4.15, 0.54], "N14": [3.94, 10.98, 10.63], "N15": [3.03, 0.92, 8.25], "O29": [4.08, 3.5, 8.08], "O33": [3.98, 2.62, 2.18], "O36": [3.29, 7.44, 0.93], "O37": [1.14, 0.68, 10.25], "O38": [1.52, 10.49, 7.36], "O39": [4.72, 0.93, 3.94], "O40": [4.98, 9.25, 1.36], "O42": [2.76, 4.9, 0.31], "O49": [3.14, 2.33, 10.59], "O51": [1.01, 7.0, 10.97], "O53": [11.33, 11.21, 5.46], "O54": [8.55, 10.16, 10.08], "O56": [11.05, 10.75, 10.73], "O58": [5.21, 0.34, 1.47], "O62": [10.95, 5.64, 9.41], "O67": [9.79, 9.08, 1.02], "Si71": [2.75, 0.97, 9.98], "Si75": [3.07, 10.88, 7.44], "Si92": [9.91, 9.62, 10.74], "Si96": [2.18, 6.24, 0.81], "Si100": [11.37, 0.85, 10.92], "Si107": [7.72, 11.29, 9.29], "Cu110": [4.02, 3.49, 0.53]}}], "notes_on_the_results": {"warnings": ["HSE06 often shares a hole between two O in silica, as at five of our six sites of Al there, where spin resonance finds it on one."]}}